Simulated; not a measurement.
{"formula": "AgBi2InS5", "space_group": "Cmc2_1", "property": "relaxed structure and formation energy", "method": {"name": "r²SCAN", "program": "dft", "known_error": "On compounds other than oxides and halides in our tests, it missed measured formation enthalpies by 0.06 eV per atom and volumes by 1.6% on average. Its competing phases and elements may have used one too. Put on one zero, their energies agreed within 0.13 meV per atom in nine of ten, but about one magnetic run in fifty ended in another state."}, "notes": ["A learned potential took the relaxation's first steps, and DFT finished it. No distortion of lower symmetry was looked for, except any that an order of spins or orbitals brings, so the crystal may be unstable against one.", "The values with spin–orbit coupling rest on a further run, with no atom moved. All the others leave it out. In our tests on four compounds of Pb, formation energies lay 0.12 eV per atom below measured enthalpies on average without the coupling, and 0.03 below with it.", "The hull is built from a list of measured and predicted phases of these elements, in the same method. Most of those were relaxed by a learned potential and then loosely by DFT, which in a few left the potential's cell as it was.", "In our tests the cohesive energies of 22 transition metals missed by 0.4 eV per atom on average, and a compound carries its elements' errors in proportion.", "Without spin–orbit coupling, which lowers free atoms of Tl, Pb, Bi and Po, the cohesive energy is too high.", "A label such as Bi1 counts that element's sites, in the structure's order.", "Our list of phases has no other structure of this formula, so none was compared.", "r²SCAN puts Cu's and Ag's filled d levels too high, so such a compound's gap is typically 0.6 to 1.1 eV too narrow, and can close.", "With spin–orbit coupling a gap in r²SCAN is usually too narrow, so it needn't be nearer the real one than the gap without."], "values": {"formation_energy_eV_per_atom": -0.447, "energy_above_hull_meV_per_atom": 46, "cohesive_energy_eV_per_atom": 3.18, "band_gap_eV": 1.31, "gap_is_direct": false, "least_direct_gap_eV": 1.35, "density_g_per_cm3": 6.03, "volume_Å3_per_atom": 24.51, "magnetic_order": "none", "formation_energy_with_spin_orbit_eV_per_atom": -0.383, "band_gap_with_spin_orbit_eV": 0.98, "least_direct_gap_with_spin_orbit_eV": 1.02, "dimensions_of_bonding": 3, "is_polar": true, "nearest_neighbours_Å": {"Ag–S": 2.52, "Bi–S": 2.57, "In–S": 2.57}, "neighbours": {"Ag": "4 S (1 at 2.52 and 3 at 2.54 Å) [AgS₄ tetrahedron, angles 101 to 119°]", "Bi1": "5 S (1 at 2.57, 2 at 2.71 and 2 at 3.09 Å) [2 more S at 3.45 Å]", "Bi2": "5 S (1 at 2.59, 2 at 2.67 and 2 at 3.03 Å) [1 more S at 3.62 Å]", "In": "6 S at 2.57 to 2.77 Å [InS₆ octahedron, angles 79 to 104°]", "S1": "1 Ag at 2.52 Å and 2 Bi at 2.67 Å", "S2": "1 Ag at 2.54 Å, 2 Bi at 2.71 Å and 1 In at 2.73 Å", "S3": "3 Bi (1 at 2.57 and 2 at 3.03 Å) and 2 In at 2.77 Å", "S4": "2 In at 2.58 Å (99° apart) and 2 Bi at 3.09 Å", "S5": "2 Ag at 2.54 Å, 1 In at 2.57 Å and 1 Bi at 2.59 Å"}, "shortest_distances_of_other_pairs_Å": {"Bi–In": 3.73, "Ag–Bi": 3.85, "Ag–Ag": 3.92, "Bi–Bi": 3.92, "In–In": 3.92}, "lowest_mixture_of_other_formulas": [{"formula": "Bi2S3", "space_group": "Pnma", "share_of_atoms": 0.556, "formation_energy_eV_per_atom": -0.427, "structure_is_from": "the Materials Project"}, {"formula": "AgInS2", "space_group": "I-42d", "share_of_atoms": 0.444, "formation_energy_eV_per_atom": -0.576, "structure_is_from": "the Materials Project"}], "energy_above_that_mixture_meV_per_atom": 46}, "structure": {"cell": {"a": 3.923, "b": 17.691, "c": 12.714}, "sites": [["Ag", "4a", 0, 0.0124, 0], ["Bi", "4a", 0, 0.347, 0.2778], ["Bi", "4a", 0, 0.4047, 0.7338], ["In", "4a", 0, 0.2937, 0.9828], ["S", "4a", 0, 0.0033, 0.6972], ["S", "4a", 0, 0.1453, 0.924], ["S", "4a", 0, 0.2064, 0.329], ["S", "4a", 0, 0.2192, 0.6136], ["S", "4a", 0, 0.4347, 0.9328]], "relaxed_in": "r²SCAN", "before_relaxation": {"source": "a calculated one from the Alexandria database", "space_group": "Cmc2_1", "cell": {"a": 3.961, "b": 17.563, "c": 12.92}, "sites": [["Ag", "4a", 0, 0.012, 0], ["Bi", "4a", 0, 0.3479, 0.2697], ["Bi", "4a", 0, 0.4027, 0.7347], ["In", "4a", 0, 0.2912, 0.9805], ["S", "4a", 0, 0.0031, 0.6945], ["S", "4a", 0, 0.1435, 0.9148], ["S", "4a", 0, 0.2057, 0.3259], ["S", "4a", 0, 0.2239, 0.6107], ["S", "4a", 0, 0.4341, 0.9328]]}}, "notes_on_the_results": {"notes": ["Through its 4 S, Ag shares corners with 2 Ag (Ag–S–Ag 101°), 6 Bi and 3 In. Through its 5 S, Bi1 shares edges with 2 Bi and 3 In, and corners with 2 Ag, 2 Bi (Bi–S–Bi 122°) and 2 In. Through its 5 S, Bi2 shares a face with 1 In, edges with 2 Bi, and corners with 4 Ag, 2 Bi (Bi–S–Bi 122°) and 2 In. Through its 6 S, In shares a face with 1 Bi, edges with 3 Bi and 2 In, and corners with 3 Ag and 4 Bi.", "The formation energy is relative to fcc Ag, rhombohedral Bi, tetragonal In and orthorhombic S₈.", "No moments survive from a start with parallel spins.", "The band gap is indirect, from Γ to a point near k = (0, 0.5, 0). At their nearest, the two edges' k-points lie 0.18 Å⁻¹ apart. The least direct gap lies at a point near k = (0, 0.33, 0). Here k is in the reciprocal axes of the conventional cell."]}, "run_times": {"relaxation_and_ground_state": ["The learned potential PET-MAD, first guess at the structure, which DFT may not use (18 atoms): 22 s on 4 vCPUs (AMD EPYC).", "r²SCAN single point, 2 runs (18 atoms): 19 s (20 k-points) and 38 s (24 k-points, spin-polarised) on 4 vCPUs (AMD EPYC).", "r²SCAN single point (18 atoms, 120 k-points): 14 s on 16 vCPUs (AMD EPYC).", "r²SCAN relaxation (18 atoms, 24 k-points, 7 steps): 51 s on 4 vCPUs (AMD EPYC).", "r²SCAN single point with band energies (18 atoms, 24 k-points, bands at 48 k-points): 27 s on 16 vCPUs (AMD EPYC).", "r²SCAN single point with band energies (18 atoms, 24 k-points, bands at 13 k-points): 31 s on 4 vCPUs (AMD EPYC).", "r²SCAN+SOC single point with band energies, 2 runs (18 atoms, 20 k-points): 18 s (bands at 12 k-points) and 23 s (with a search for the band edges over many further k-points) on 16 vCPUs (AMD EPYC).", "Together these used 33 vCPU-minutes."]}}